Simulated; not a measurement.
{"material": "amorphous Hf₀.₉Mg₀.₁O₁.₉ on GaN", "family": "amorphous insulators on GaN and silicon carbide", "design": {"channel": "GaN", "host": "Hf", "guest": "Mg", "share": 0.1, "nitrogen": 0}, "what": "one periodic stack of amorphous Hf₀.₉Mg₀.₁O₁.₉ and GaN(0001), with two interfaces", "formula": "Ga120Hf33Mg4H18N120O79", "method": "Quenched from the melt with the learned potential PET-MAD, and partly relaxed in r²SCAN with the channel's inner planes held. The barriers use this stack's line-up, HSE06 edges for the channel, and dielectric-dependent PBE0 edges for the vibrating glass. The channel is two mirrored halves, whose backs are capped with hydrogen and face each other across a gap.", "check_against_measurements": {"summary": "Barriers for holes were compared with 18 photoemission values from three groups, mostly of simple oxides on GaN. A change of insulator within one group's values was 0.63 eV off, against 1.03 eV for predicting no change, but among the metal oxides alone it was hardly better than predicting no change. Barriers for electrons failed the same check (1.6 eV off, no better than no change), and oxynitrides, the interface's own dipole and the other properties are unchecked.", "properties": {"barrier for holes": {"bar": "missed, with an error in a change of 0.63 eV, where 0.5 was allowed and predicting no change gives 1.03", "least_change_taken_as_resolved": "0.65 eV"}}, "failed": {"barrier for electrons": "an error in a change of 1.63 eV, against a bar of 0.50 and 1.60 for predicting no change"}}, "known_limit": "Against 12 measured cases on GaN and SiC, ten of this method's conduction edges were within about 0.8 eV, as often high as low. MgO's was about 3 eV too low, and that of an oxide of Al and Ti 1.5 eV too high. So a change in the barrier for electrons between insulators was no better than predicting none.", "caveats": ["By our own rule, a cell is partly crystallised if its cations' strongest Bragg peak is over half a perfect crystal's. Glassy ones have 0.15 to 0.4 of it, and some lie between.", "The hybrid's gaps of these glasses can miss those of real films by about 2 eV either way. Silica's is 9.9 eV against a measured 8.9 (Afanas'ev and Stesmans, 2000), and MgO's barriers on GaN are 2.3 eV for holes and 0.1 for electrons, against a measured 1.2 and 2.8 (Supardan and colleagues, 2019)."], "against_photoemission": "This very pair wasn't compared. In the check's HfO₂ on GaN, the barrier for holes is 0.31 eV above the median of 2 series of measurements (whose values span 1.3 eV). This design may miss by another amount.", "quench_ps": 13.8, "partly_crystallised": false, "strongest_bragg_peak_of_the_cations": 0.414, "barriers_ev": {"electrons": 1.761, "holes": 1.076}, "r2scan_gap_at_one_k_point_ev": 2.259, "largest_force_left_ev_angstrom": 0.068, "structure_from_learned_potential": {"lattice_angstrom": [[9.567, 5.524, 0.0], [-9.567, 5.524, 0.0], [0.0, 0.0, 44.234]], "sites_fractional": [["Ga", 0.9886, 0.496, 0.633], ["Ga", 0.1634, 0.8349, 0.635], ["Ga", 0.9968, 0.9998, 0.6351], ["Ga", 0.1594, 0.3317, 0.6347], ["Ga", 0.3208, 0.6627, 0.636], ["Ga", 0.3305, 0.1653, 0.6341], ["Ga", 0.4975, 0.5032, 0.632], ["Ga", 0.6597, 0.8305, 0.635], ["Ga", 0.4947, 0.9948, 0.6326], ["Ga", 0.6586, 0.3342, 0.6327], ["Ga", 0.8277, 0.6708, 0.6361], ["Ga", 0.8276, 0.1637, 0.6334], ["N", 0.1565, 0.6656, 0.62], ["N", 0.3297, 0.9991, 0.6194], ["N", 0.1639, 0.1656, 0.6204], ["N", 0.3267, 0.499, 0.6206], ["N", 0.4916, 0.8257, 0.6198], ["N", 0.493, 0.3329, 0.6189], ["N", 0.6645, 0.6695, 0.6191], ["N", 0.8285, 0.9974, 0.6205], ["N", 0.6615, 0.1661, 0.6198], ["N", 0.8252, 0.5031, 0.62], ["N", 0.9965, 0.8338, 0.6204], ["N", 0.9926, 0.3312, 0.6191], ["Ga", 0.166, 0.667, 0.5759], ["Ga", 0.3323, 0.9996, 0.5754], ["Ga", 0.1663, 0.1664, 0.576], ["Ga", 0.3321, 0.5003, 0.576], ["Ga", 0.4991, 0.8316, 0.5758], ["Ga", 0.4989, 0.333, 0.5751], ["Ga", 0.6673, 0.6675, 0.5754], ["Ga", 0.8329, 0.9993, 0.5759], ["Ga", 0.6661, 0.1664, 0.5754], ["Ga", 0.8325, 0.5012, 0.5757], ["Ga", 0.9996, 0.8331, 0.5762], ["Ga", 0.9993, 0.3331, 0.5753], ["N", 0.0, 0.5, 0.5611], ["N", 0.1667, 0.8333, 0.5611], ["N", 0.0, 0.0, 0.5611], ["N", 0.1667, 0.3333, 0.5611], ["N", 0.3333, 0.6667, 0.5611], ["N", 0.3333, 0.1667, 0.5611], ["N", 0.5, 0.5, 0.5611], ["N", 0.6667, 0.8333, 0.5611], ["N", 0.5, 0.0, 0.5611], ["N", 0.6667, 0.3333, 0.5611], ["N", 0.8333, 0.6667, 0.5611], ["N", 0.8333, 0.1667, 0.5611], ["Ga", 0.0, 0.5, 0.5169], ["Ga", 0.1667, 0.8333, 0.5169], ["Ga", 0.0, 0.0, 0.5169], ["Ga", 0.1667, 0.3333, 0.5169], ["Ga", 0.3333, 0.6667, 0.5169], ["Ga", 0.3333, 0.1667, 0.5169], ["Ga", 0.5, 0.5, 0.5169], ["Ga", 0.6667, 0.8333, 0.5169], ["Ga", 0.5, 0.0, 0.5169], ["Ga", 0.6667, 0.3333, 0.5169], ["Ga", 0.8333, 0.6667, 0.5169], ["Ga", 0.8333, 0.1667, 0.5169], ["N", 0.1667, 0.6667, 0.5024], ["N", 0.3333, 1.0, 0.5024], ["N", 0.1667, 0.1667, 0.5024], ["N", 0.3333, 0.5, 0.5024], ["N", 0.5, 0.8333, 0.5024], ["N", 0.5, 0.3333, 0.5024], ["N", 0.6667, 0.6667, 0.5024], ["N", 0.8333, 1.0, 0.5024], ["N", 0.6667, 0.1667, 0.5024], ["N", 0.8333, 0.5, 0.5024], ["N", 0.0, 0.8333, 0.5024], ["N", 1.0, 0.3333, 0.5024], ["Ga", 0.1667, 0.6667, 0.4582], ["Ga", 0.3333, 1.0, 0.4582], ["Ga", 0.1667, 0.1667, 0.4582], ["Ga", 0.3333, 0.5, 0.4582], ["Ga", 0.5, 0.8333, 0.4582], ["Ga", 0.5, 0.3333, 0.4582], ["Ga", 0.6667, 0.6667, 0.4582], ["Ga", 0.8333, 1.0, 0.4582], ["Ga", 0.6667, 0.1667, 0.4582], ["Ga", 0.8333, 0.5, 0.4582], ["Ga", 0.0, 0.8333, 0.4582], ["Ga", 1.0, 0.3333, 0.4582], ["N", 0.0, 0.5, 0.4437], ["N", 0.1667, 0.8333, 0.4437], ["N", 0.0, 0.0, 0.4437], ["N", 0.1667, 0.3333, 0.4437], ["N", 0.3333, 0.6667, 0.4437], ["N", 0.3333, 0.1667, 0.4437], ["N", 0.5, 0.5, 0.4437], ["N", 0.6667, 0.8333, 0.4437], ["N", 0.5, 0.0, 0.4437], ["N", 0.6667, 0.3333, 0.4437], ["N", 0.8333, 0.6667, 0.4437], ["N", 0.8333, 0.1667, 0.4437], ["Ga", 0.0, 0.5, 0.3994], ["Ga", 0.1667, 0.8333, 0.3994], ["Ga", 0.0, 0.0, 0.3994], ["Ga", 0.1667, 0.3333, 0.3994], ["Ga", 0.3333, 0.6667, 0.3994], ["Ga", 0.3333, 0.1667, 0.3994], ["Ga", 0.5, 0.5, 0.3994], ["Ga", 0.6667, 0.8333, 0.3994], ["Ga", 0.5, 0.0, 0.3994], ["Ga", 0.6667, 0.3333, 0.3994], ["Ga", 0.8333, 0.6667, 0.3994], ["Ga", 0.8333, 0.1667, 0.3994], ["N", 0.1667, 0.6667, 0.385], ["N", 0.3333, 1.0, 0.385], ["N", 0.1667, 0.1667, 0.385], ["N", 0.3333, 0.5, 0.385], ["N", 0.5, 0.8333, 0.385], ["N", 0.5, 0.3333, 0.385], ["N", 0.6667, 0.6667, 0.385], ["N", 0.8333, 1.0, 0.385], ["N", 0.6667, 0.1667, 0.385], ["N", 0.8333, 0.5, 0.385], ["N", 0.0, 0.8333, 0.385], ["N", 1.0, 0.3333, 0.385], ["H", 0.3333, 1.0, 0.3619], ["H", 0.1667, 0.1667, 0.3619], ["H", 0.3333, 0.5, 0.3619], ["H", 0.5, 0.8333, 0.3619], ["H", 0.6667, 0.6667, 0.3619], ["H", 0.6667, 0.1667, 0.3619], ["H", 0.8333, 0.5, 0.3619], ["H", 0.0, 0.8333, 0.3619], ["H", 1.0, 0.3333, 0.3619], ["Ga", 0.001, 0.4999, 0.0003], ["Ga", 0.1653, 0.8377, 0.9999], ["Ga", 0.9952, 0.9969, 0.0002], ["Ga", 0.1636, 0.3327, 0.0016], ["Ga", 0.3334, 0.6701, 0.0006], ["Ga", 0.3305, 0.1663, 0.0004], ["Ga", 0.4981, 0.4977, 0.0007], ["Ga", 0.663, 0.8319, 0.0013], ["Ga", 0.5022, 0.9986, 0.0001], ["Ga", 0.6656, 0.332, 0.0025], ["Ga", 0.8266, 0.6598, 0.0001], ["Ga", 0.8353, 0.1691, 0.001], ["N", 0.1665, 0.6708, 0.0146], ["N", 0.335, 0.0004, 0.0139], ["N", 0.1616, 0.1638, 0.0149], ["N", 0.3327, 0.5014, 0.0141], ["N", 0.4993, 0.8332, 0.0156], ["N", 0.4975, 0.3315, 0.015], ["N", 0.663, 0.6644, 0.015], ["N", 0.8309, 0.9999, 0.0144], ["N", 0.667, 0.1659, 0.0152], ["N", 0.8333, 0.4989, 0.0148], ["N", 0.9948, 0.8293, 0.0141], ["N", 0.9991, 0.3343, 0.0157], ["Ga", 0.1668, 0.6675, 0.0586], ["Ga", 0.3336, 1.0, 0.0584], ["Ga", 0.1658, 0.1662, 0.0588], ["Ga", 0.3337, 0.5007, 0.0586], ["Ga", 0.4998, 0.8335, 0.0592], ["Ga", 0.4994, 0.3331, 0.059], ["Ga", 0.6665, 0.6664, 0.059], ["Ga", 0.8333, 0.0001, 0.0588], ["Ga", 0.6666, 0.1661, 0.059], ["Ga", 0.8341, 0.5002, 0.0589], ["Ga", 0.9995, 0.8326, 0.0585], ["Ga", 0.9999, 0.3335, 0.0592], ["N", 0.0, 0.5, 0.0732], ["N", 0.1667, 0.8333, 0.0732], ["N", 0.0, 0.0, 0.0732], ["N", 0.1667, 0.3333, 0.0732], ["N", 0.3333, 0.6667, 0.0732], ["N", 0.3333, 0.1667, 0.0732], ["N", 0.5, 0.5, 0.0732], ["N", 0.6667, 0.8333, 0.0732], ["N", 0.5, 0.0, 0.0732], ["N", 0.6667, 0.3333, 0.0732], ["N", 0.8333, 0.6667, 0.0732], ["N", 0.8333, 0.1667, 0.0732], ["Ga", 0.0, 0.5, 0.1174], ["Ga", 0.1667, 0.8333, 0.1174], ["Ga", 0.0, 0.0, 0.1174], ["Ga", 0.1667, 0.3333, 0.1174], ["Ga", 0.3333, 0.6667, 0.1174], ["Ga", 0.3333, 0.1667, 0.1174], ["Ga", 0.5, 0.5, 0.1174], ["Ga", 0.6667, 0.8333, 0.1174], ["Ga", 0.5, 0.0, 0.1174], ["Ga", 0.6667, 0.3333, 0.1174], ["Ga", 0.8333, 0.6667, 0.1174], ["Ga", 0.8333, 0.1667, 0.1174], ["N", 0.1667, 0.6667, 0.1319], ["N", 0.3333, 1.0, 0.1319], ["N", 0.1667, 0.1667, 0.1319], ["N", 0.3333, 0.5, 0.1319], ["N", 0.5, 0.8333, 0.1319], ["N", 0.5, 0.3333, 0.1319], ["N", 0.6667, 0.6667, 0.1319], ["N", 0.8333, 1.0, 0.1319], ["N", 0.6667, 0.1667, 0.1319], ["N", 0.8333, 0.5, 0.1319], ["N", 0.0, 0.8333, 0.1319], ["N", 1.0, 0.3333, 0.1319], ["Ga", 0.1667, 0.6667, 0.1761], ["Ga", 0.3333, 1.0, 0.1761], ["Ga", 0.1667, 0.1667, 0.1761], ["Ga", 0.3333, 0.5, 0.1761], ["Ga", 0.5, 0.8333, 0.1761], ["Ga", 0.5, 0.3333, 0.1761], ["Ga", 0.6667, 0.6667, 0.1761], ["Ga", 0.8333, 1.0, 0.1761], ["Ga", 0.6667, 0.1667, 0.1761], ["Ga", 0.8333, 0.5, 0.1761], ["Ga", 0.0, 0.8333, 0.1761], ["Ga", 1.0, 0.3333, 0.1761], ["N", 0.0, 0.5, 0.1906], ["N", 0.1667, 0.8333, 0.1906], ["N", 0.0, 0.0, 0.1906], ["N", 0.1667, 0.3333, 0.1906], ["N", 0.3333, 0.6667, 0.1906], ["N", 0.3333, 0.1667, 0.1906], ["N", 0.5, 0.5, 0.1906], ["N", 0.6667, 0.8333, 0.1906], ["N", 0.5, 0.0, 0.1906], ["N", 0.6667, 0.3333, 0.1906], ["N", 0.8333, 0.6667, 0.1906], ["N", 0.8333, 0.1667, 0.1906], ["Ga", 0.0, 0.5, 0.2349], ["Ga", 0.1667, 0.8333, 0.2349], ["Ga", 0.0, 0.0, 0.2349], ["Ga", 0.1667, 0.3333, 0.2349], ["Ga", 0.3333, 0.6667, 0.2349], ["Ga", 0.3333, 0.1667, 0.2349], ["Ga", 0.5, 0.5, 0.2349], ["Ga", 0.6667, 0.8333, 0.2349], ["Ga", 0.5, 0.0, 0.2349], ["Ga", 0.6667, 0.3333, 0.2349], ["Ga", 0.8333, 0.6667, 0.2349], ["Ga", 0.8333, 0.1667, 0.2349], ["N", 0.1667, 0.6667, 0.2493], ["N", 0.3333, 1.0, 0.2493], ["N", 0.1667, 0.1667, 0.2493], ["N", 0.3333, 0.5, 0.2493], ["N", 0.5, 0.8333, 0.2493], ["N", 0.5, 0.3333, 0.2493], ["N", 0.6667, 0.6667, 0.2493], ["N", 0.8333, 1.0, 0.2493], ["N", 0.6667, 0.1667, 0.2493], ["N", 0.8333, 0.5, 0.2493], ["N", 0.0, 0.8333, 0.2493], ["N", 1.0, 0.3333, 0.2493], ["H", 0.3333, 1.0, 0.2724], ["H", 0.1667, 0.1667, 0.2724], ["H", 0.3333, 0.5, 0.2724], ["H", 0.5, 0.8333, 0.2724], ["H", 0.6667, 0.6667, 0.2724], ["H", 0.6667, 0.1667, 0.2724], ["H", 0.8333, 0.5, 0.2724], ["H", 0.0, 0.8333, 0.2724], ["H", 1.0, 0.3333, 0.2724], ["Hf", 0.5128, 0.8248, 0.9281], ["Hf", 0.3579, 0.0086, 0.7023], ["O", 0.9748, 0.9662, 0.9581], ["Hf", 0.7823, 0.2951, 0.6984], ["O", 0.8744, 0.5226, 0.8484], ["O", 0.5996, 0.2674, 0.9057], ["O", 0.1338, 0.9994, 0.7943], ["O", 0.1678, 0.4562, 0.9062], ["O", 0.4172, 0.0549, 0.7857], ["Mg", 0.5683, 0.6099, 0.878], ["O", 0.1782, 0.2572, 0.7316], ["O", 0.8297, 0.742, 0.7347], ["O", 0.4034, 0.936, 0.8461], ["O", 0.1093, 0.3755, 0.7847], ["O", 0.2228, 0.7704, 0.7933], ["O", 0.621, 0.8069, 0.7339], ["Hf", 0.1617, 0.0287, 0.9312], ["O", 0.9989, 0.0042, 0.6776], ["O", 0.2939, 0.2857, 0.7844], ["O", 0.0434, 0.6496, 0.901], ["Hf", 0.2797, 0.6214, 0.8759], ["O", 0.653, 0.1899, 0.8502], ["O", 0.9206, 0.692, 0.79], ["O", 0.1907, 0.941, 0.731], ["Hf", 0.1587, 0.6823, 0.9373], ["O", 0.0711, 0.8043, 0.8395], ["O", 0.2622, 0.3236, 0.8427], ["O", 0.8496, 0.1928, 0.9589], ["O", 0.4015, 0.1926, 0.7343], ["O", 0.6845, 0.8174, 0.9023], ["Hf", 0.0826, 0.2341, 0.8182], ["O", 0.007, 0.6465, 0.7233], ["Hf", 0.9277, 0.6976, 0.876], ["Mg", 0.2846, 0.2196, 0.876], ["Hf", 0.1975, 0.1048, 0.7539], ["O", 0.0273, 0.5149, 0.9596], ["O", 0.1701, 0.2129, 0.9126], ["O", 0.8305, 0.7098, 0.6775], ["O", 0.3248, 0.7779, 0.9051], ["O", 0.4195, 0.8832, 0.7292], ["Hf", 0.6515, 0.6693, 0.7075], ["O", 0.542, 0.0011, 0.9592], ["O", 0.5856, 0.3652, 0.7863], ["O", 0.1583, 0.8469, 0.9566], ["O", 0.7363, 0.6019, 0.9016], ["Mg", 0.6124, 0.0372, 0.8193], ["O", 0.4503, 0.3928, 0.9005], ["Hf", 0.4745, 0.0867, 0.877], ["O", 0.5258, 0.8678, 0.7942], ["Mg", 0.8112, 0.9372, 0.7565], ["O", 0.7821, 0.6337, 0.9586], ["O", 0.9367, 0.4716, 0.7825], ["O", 0.3605, 0.1705, 0.6764], ["O", 0.9454, 0.4597, 0.6745], ["Hf", 0.2784, 0.9572, 0.817], ["O", 0.6464, 0.8228, 0.6774], ["O", 0.5885, 0.1343, 0.7172], ["Hf", 0.9367, 0.8623, 0.8126], ["Hf", 0.0026, 0.1652, 0.704], ["Hf", 0.5769, 0.2104, 0.7626], ["O", 0.5793, 0.0143, 0.9039], ["O", 0.2388, 0.586, 0.7412], ["Hf", 0.6161, 0.9542, 0.7067], ["O", 0.4855, 0.4668, 0.9584], ["O", 0.8932, 0.0946, 0.9032], ["O", 0.2614, 0.6349, 0.6755], ["O", 0.9395, 0.1144, 0.7846], ["O", 0.9897, 0.3463, 0.7223], ["O", 0.4541, 0.6811, 0.8544], ["O", 0.6714, 0.4888, 0.7229], ["O", 0.4487, 0.4931, 0.7269], ["O", 0.686, 0.9327, 0.8415], ["Hf", 0.3696, 0.7646, 0.7662], ["O", 0.7114, 0.1724, 0.7861], ["Hf", 0.0371, 0.6154, 0.8135], ["O", 0.1603, 0.3396, 0.9602], ["O", 0.1448, 0.5738, 0.8435], ["Hf", 0.6815, 0.1769, 0.9346], ["Hf", 0.2907, 0.4426, 0.7565], ["O", 0.1719, 0.8651, 0.6771], ["Hf", 0.8289, 0.9571, 0.8699], ["O", 0.4361, 0.6188, 0.9116], ["Hf", 0.9057, 0.2736, 0.7666], ["Hf", 0.8392, 0.334, 0.8623], ["Hf", 0.4439, 0.351, 0.8173], ["Hf", 0.3227, 0.4238, 0.9289], ["O", 0.1218, 0.31, 0.6748], ["O", 0.7583, 0.8152, 0.7927], ["O", 0.6622, 0.323, 0.9604], ["Hf", 0.0013, 0.846, 0.7051], ["O", 0.2942, 0.0574, 0.8971], ["O", 0.952, 0.2715, 0.8419], ["O", 0.4145, 0.6081, 0.7848], ["O", 0.8605, 0.3151, 0.9067], ["O", 0.8064, 0.0893, 0.7309], ["O", 0.4791, 0.9636, 0.6737], ["Hf", 0.0055, 0.2675, 0.9254], ["Hf", 0.8442, 0.5661, 0.7519], ["O", 0.0004, 0.041, 0.8414], ["O", 0.6589, 0.8223, 0.9592], ["Hf", 0.618, 0.437, 0.9293], ["O", 0.3872, 0.1707, 0.8426], ["O", 0.7774, 0.3512, 0.7419], ["Hf", 0.112, 0.5514, 0.7043], ["O", 0.8156, 0.7747, 0.8512], ["O", 0.6486, 0.3331, 0.675], ["O", 0.3425, 0.7021, 0.9592], ["O", 0.5282, 0.5146, 0.6732], ["O", 0.9723, 0.8712, 0.9039], ["Hf", 0.4922, 0.3561, 0.7011], ["O", 0.301, 0.1509, 0.9599], ["Hf", 0.5741, 0.7338, 0.8158], ["O", 0.5588, 0.5408, 0.8332], ["O", 0.0003, 0.0029, 0.7338], ["O", 0.8054, 0.1436, 0.6764], ["Hf", 0.8093, 0.8009, 0.9349]]}, "structure_after_r2scan": {"lattice_angstrom": [[9.567, 5.524, 0.0], [-9.567, 5.524, 0.0], [0.0, 0.0, 44.234]], "sites_fractional": [["Ga", 0.9931, 0.4974, 0.6331], ["Ga", 0.1673, 0.8362, 0.6351], ["Ga", 0.0005, 0.0007, 0.6351], ["Ga", 0.1632, 0.3321, 0.6342], ["Ga", 0.3247, 0.6636, 0.6359], ["Ga", 0.3348, 0.1665, 0.6342], ["Ga", 0.5014, 0.5042, 0.6321], ["Ga", 0.6634, 0.8315, 0.6349], ["Ga", 0.4984, 0.9958, 0.6325], ["Ga", 0.6628, 0.335, 0.6327], ["Ga", 0.8319, 0.6721, 0.6361], ["Ga", 0.8314, 0.1649, 0.6333], ["N", 0.1604, 0.6667, 0.62], ["N", 0.3334, 0.0001, 0.6194], ["N", 0.1676, 0.1659, 0.6202], ["N", 0.3307, 0.5, 0.6204], ["N", 0.4951, 0.8266, 0.6198], ["N", 0.4971, 0.3341, 0.6189], ["N", 0.6682, 0.6706, 0.6191], ["N", 0.832, 0.9984, 0.6204], ["N", 0.665, 0.1669, 0.6196], ["N", 0.8292, 0.5042, 0.62], ["N", 0.0004, 0.835, 0.6204], ["N", 0.9962, 0.3323, 0.619], ["Ga", 0.1661, 0.6672, 0.576], ["Ga", 0.3329, 0.9999, 0.5756], ["Ga", 0.1668, 0.1664, 0.576], ["Ga", 0.3327, 0.5003, 0.5761], ["Ga", 0.4992, 0.8315, 0.5759], ["Ga", 0.4992, 0.3331, 0.5752], ["Ga", 0.6678, 0.6678, 0.5755], ["Ga", 0.8333, 0.9994, 0.576], ["Ga", 0.6666, 0.1667, 0.5754], ["Ga", 0.833, 0.5016, 0.5758], ["Ga", 0.0001, 0.8334, 0.5763], ["Ga", 0.9996, 0.3332, 0.5754], ["N", 0.0, 0.5, 0.5611], ["N", 0.1667, 0.8333, 0.5611], ["N", 0.0, 0.0, 0.5611], ["N", 0.1667, 0.3333, 0.5611], ["N", 0.3333, 0.6667, 0.5611], ["N", 0.3333, 0.1667, 0.5611], ["N", 0.5, 0.5, 0.5611], ["N", 0.6667, 0.8333, 0.5611], ["N", 0.5, 0.0, 0.5611], ["N", 0.6667, 0.3333, 0.5611], ["N", 0.8333, 0.6667, 0.5611], ["N", 0.8333, 0.1667, 0.5611], ["Ga", 0.0, 0.5, 0.5169], ["Ga", 0.1667, 0.8333, 0.5169], ["Ga", 0.0, 0.0, 0.5169], ["Ga", 0.1667, 0.3333, 0.5169], ["Ga", 0.3333, 0.6667, 0.5169], ["Ga", 0.3333, 0.1667, 0.5169], ["Ga", 0.5, 0.5, 0.5169], ["Ga", 0.6667, 0.8333, 0.5169], ["Ga", 0.5, 0.0, 0.5169], ["Ga", 0.6667, 0.3333, 0.5169], ["Ga", 0.8333, 0.6667, 0.5169], ["Ga", 0.8333, 0.1667, 0.5169], ["N", 0.1667, 0.6667, 0.5024], ["N", 0.3333, 1.0, 0.5024], ["N", 0.1667, 0.1667, 0.5024], ["N", 0.3333, 0.5, 0.5024], ["N", 0.5, 0.8333, 0.5024], ["N", 0.5, 0.3333, 0.5024], ["N", 0.6667, 0.6667, 0.5024], ["N", 0.8333, 1.0, 0.5024], ["N", 0.6667, 0.1667, 0.5024], ["N", 0.8333, 0.5, 0.5024], ["N", 0.0, 0.8333, 0.5024], ["N", 1.0, 0.3333, 0.5024], ["Ga", 0.1667, 0.6667, 0.4582], ["Ga", 0.3333, 1.0, 0.4582], ["Ga", 0.1667, 0.1667, 0.4582], ["Ga", 0.3333, 0.5, 0.4582], ["Ga", 0.5, 0.8333, 0.4582], ["Ga", 0.5, 0.3333, 0.4582], ["Ga", 0.6667, 0.6667, 0.4582], ["Ga", 0.8333, 1.0, 0.4582], ["Ga", 0.6667, 0.1667, 0.4582], ["Ga", 0.8333, 0.5, 0.4582], ["Ga", 0.0, 0.8333, 0.4582], ["Ga", 1.0, 0.3333, 0.4582], ["N", 0.0, 0.5, 0.4437], ["N", 0.1667, 0.8333, 0.4437], ["N", 0.0, 0.0, 0.4437], ["N", 0.1667, 0.3333, 0.4437], ["N", 0.3333, 0.6667, 0.4437], ["N", 0.3333, 0.1667, 0.4437], ["N", 0.5, 0.5, 0.4437], ["N", 0.6667, 0.8333, 0.4437], ["N", 0.5, 0.0, 0.4437], ["N", 0.6667, 0.3333, 0.4437], ["N", 0.8333, 0.6667, 0.4437], ["N", 0.8333, 0.1667, 0.4437], ["Ga", 0.0, 0.5, 0.3994], ["Ga", 0.1667, 0.8333, 0.3994], ["Ga", 0.0, 0.0, 0.3994], ["Ga", 0.1667, 0.3333, 0.3994], ["Ga", 0.3333, 0.6667, 0.3994], ["Ga", 0.3333, 0.1667, 0.3994], ["Ga", 0.5, 0.5, 0.3994], ["Ga", 0.6667, 0.8333, 0.3994], ["Ga", 0.5, 0.0, 0.3994], ["Ga", 0.6667, 0.3333, 0.3994], ["Ga", 0.8333, 0.6667, 0.3994], ["Ga", 0.8333, 0.1667, 0.3994], ["N", 0.1667, 0.6667, 0.385], ["N", 0.3333, 1.0, 0.385], ["N", 0.1667, 0.1667, 0.385], ["N", 0.3333, 0.5, 0.385], ["N", 0.5, 0.8333, 0.385], ["N", 0.5, 0.3333, 0.385], ["N", 0.6667, 0.6667, 0.385], ["N", 0.8333, 1.0, 0.385], ["N", 0.6667, 0.1667, 0.385], ["N", 0.8333, 0.5, 0.385], ["N", 0.0, 0.8333, 0.385], ["N", 1.0, 0.3333, 0.385], ["H", 0.3333, 1.0, 0.3619], ["H", 0.1667, 0.1667, 0.3619], ["H", 0.3333, 0.5, 0.3619], ["H", 0.5, 0.8333, 0.3619], ["H", 0.6667, 0.6667, 0.3619], ["H", 0.6667, 0.1667, 0.3619], ["H", 0.8333, 0.5, 0.3619], ["H", 0.0, 0.8333, 0.3619], ["H", 1.0, 0.3333, 0.3619], ["Ga", 0.0048, 0.5003, 0.9995], ["Ga", 0.1689, 0.8376, 0.9992], ["Ga", 0.9997, 0.9982, 0.9998], ["Ga", 0.1682, 0.3341, 0.0012], ["Ga", 0.3378, 0.6709, 0.0002], ["Ga", 0.3344, 0.1661, 0.0], ["Ga", 0.5022, 0.4979, 0.0003], ["Ga", 0.6671, 0.8323, 0.0009], ["Ga", 0.5064, 0.9991, 0.9995], ["Ga", 0.6692, 0.3324, 0.0021], ["Ga", 0.8308, 0.6609, 0.9998], ["Ga", 0.8392, 0.1695, 0.0007], ["N", 0.1703, 0.6711, 0.0142], ["N", 0.3383, 0.0, 0.0137], ["N", 0.1659, 0.1648, 0.0146], ["N", 0.3372, 0.5024, 0.014], ["N", 0.5034, 0.8339, 0.0154], ["N", 0.5011, 0.3317, 0.0149], ["N", 0.6668, 0.6648, 0.0148], ["N", 0.8348, 0.0003, 0.0142], ["N", 0.6708, 0.1666, 0.0149], ["N", 0.8372, 0.4996, 0.0145], ["N", 0.999, 0.8303, 0.0138], ["N", 0.0032, 0.3352, 0.0154], ["Ga", 0.1672, 0.6676, 0.0583], ["Ga", 0.3342, 0.9997, 0.0582], ["Ga", 0.1663, 0.1662, 0.0586], ["Ga", 0.3341, 0.5008, 0.0585], ["Ga", 0.5003, 0.8336, 0.0589], ["Ga", 0.4997, 0.333, 0.0589], ["Ga", 0.6666, 0.6663, 0.0587], ["Ga", 0.8337, 0.0003, 0.0586], ["Ga", 0.667, 0.1662, 0.0588], ["Ga", 0.8345, 0.5005, 0.0586], ["Ga", 0.9999, 0.8327, 0.0583], ["Ga", 0.0003, 0.3338, 0.059], ["N", 0.0, 0.5, 0.0732], ["N", 0.1667, 0.8333, 0.0732], ["N", 0.0, 0.0, 0.0732], ["N", 0.1667, 0.3333, 0.0732], ["N", 0.3333, 0.6667, 0.0732], ["N", 0.3333, 0.1667, 0.0732], ["N", 0.5, 0.5, 0.0732], ["N", 0.6667, 0.8333, 0.0732], ["N", 0.5, 0.0, 0.0732], ["N", 0.6667, 0.3333, 0.0732], ["N", 0.8333, 0.6667, 0.0732], ["N", 0.8333, 0.1667, 0.0732], ["Ga", 0.0, 0.5, 0.1174], ["Ga", 0.1667, 0.8333, 0.1174], ["Ga", 0.0, 0.0, 0.1174], ["Ga", 0.1667, 0.3333, 0.1174], ["Ga", 0.3333, 0.6667, 0.1174], ["Ga", 0.3333, 0.1667, 0.1174], ["Ga", 0.5, 0.5, 0.1174], ["Ga", 0.6667, 0.8333, 0.1174], ["Ga", 0.5, 0.0, 0.1174], ["Ga", 0.6667, 0.3333, 0.1174], ["Ga", 0.8333, 0.6667, 0.1174], ["Ga", 0.8333, 0.1667, 0.1174], ["N", 0.1667, 0.6667, 0.1319], ["N", 0.3333, 1.0, 0.1319], ["N", 0.1667, 0.1667, 0.1319], ["N", 0.3333, 0.5, 0.1319], ["N", 0.5, 0.8333, 0.1319], ["N", 0.5, 0.3333, 0.1319], ["N", 0.6667, 0.6667, 0.1319], ["N", 0.8333, 1.0, 0.1319], ["N", 0.6667, 0.1667, 0.1319], ["N", 0.8333, 0.5, 0.1319], ["N", 0.0, 0.8333, 0.1319], ["N", 1.0, 0.3333, 0.1319], ["Ga", 0.1667, 0.6667, 0.1761], ["Ga", 0.3333, 1.0, 0.1761], ["Ga", 0.1667, 0.1667, 0.1761], ["Ga", 0.3333, 0.5, 0.1761], ["Ga", 0.5, 0.8333, 0.1761], ["Ga", 0.5, 0.3333, 0.1761], ["Ga", 0.6667, 0.6667, 0.1761], ["Ga", 0.8333, 1.0, 0.1761], ["Ga", 0.6667, 0.1667, 0.1761], ["Ga", 0.8333, 0.5, 0.1761], ["Ga", 0.0, 0.8333, 0.1761], ["Ga", 1.0, 0.3333, 0.1761], ["N", 0.0, 0.5, 0.1906], ["N", 0.1667, 0.8333, 0.1906], ["N", 0.0, 0.0, 0.1906], ["N", 0.1667, 0.3333, 0.1906], ["N", 0.3333, 0.6667, 0.1906], ["N", 0.3333, 0.1667, 0.1906], ["N", 0.5, 0.5, 0.1906], ["N", 0.6667, 0.8333, 0.1906], ["N", 0.5, 0.0, 0.1906], ["N", 0.6667, 0.3333, 0.1906], ["N", 0.8333, 0.6667, 0.1906], ["N", 0.8333, 0.1667, 0.1906], ["Ga", 0.0, 0.5, 0.2349], ["Ga", 0.1667, 0.8333, 0.2349], ["Ga", 0.0, 0.0, 0.2349], ["Ga", 0.1667, 0.3333, 0.2349], ["Ga", 0.3333, 0.6667, 0.2349], ["Ga", 0.3333, 0.1667, 0.2349], ["Ga", 0.5, 0.5, 0.2349], ["Ga", 0.6667, 0.8333, 0.2349], ["Ga", 0.5, 0.0, 0.2349], ["Ga", 0.6667, 0.3333, 0.2349], ["Ga", 0.8333, 0.6667, 0.2349], ["Ga", 0.8333, 0.1667, 0.2349], ["N", 0.1667, 0.6667, 0.2493], ["N", 0.3333, 1.0, 0.2493], ["N", 0.1667, 0.1667, 0.2493], ["N", 0.3333, 0.5, 0.2493], ["N", 0.5, 0.8333, 0.2493], ["N", 0.5, 0.3333, 0.2493], ["N", 0.6667, 0.6667, 0.2493], ["N", 0.8333, 1.0, 0.2493], ["N", 0.6667, 0.1667, 0.2493], ["N", 0.8333, 0.5, 0.2493], ["N", 0.0, 0.8333, 0.2493], ["N", 1.0, 0.3333, 0.2493], ["H", 0.3333, 1.0, 0.2724], ["H", 0.1667, 0.1667, 0.2724], ["H", 0.3333, 0.5, 0.2724], ["H", 0.5, 0.8333, 0.2724], ["H", 0.6667, 0.6667, 0.2724], ["H", 0.6667, 0.1667, 0.2724], ["H", 0.8333, 0.5, 0.2724], ["H", 0.0, 0.8333, 0.2724], ["H", 1.0, 0.3333, 0.2724], ["Hf", 0.5239, 0.8277, 0.9274], ["Hf", 0.3681, 0.0121, 0.7025], ["O", 0.9846, 0.9711, 0.9578], ["Hf", 0.7928, 0.2997, 0.6985], ["O", 0.8901, 0.5287, 0.8476], ["O", 0.6111, 0.2712, 0.9051], ["O", 0.1495, 0.0066, 0.7946], ["O", 0.1795, 0.4593, 0.9056], ["O", 0.4297, 0.0637, 0.7855], ["Mg", 0.5826, 0.614, 0.8775], ["O", 0.1937, 0.2637, 0.7312], ["O", 0.8381, 0.745, 0.7347], ["O", 0.4217, 0.9433, 0.8451], ["O", 0.1251, 0.3827, 0.7848], ["O", 0.2385, 0.7763, 0.7927], ["O", 0.6314, 0.8126, 0.7339], ["Hf", 0.1722, 0.0323, 0.9302], ["O", 0.006, 0.0061, 0.6774], ["O", 0.3114, 0.2925, 0.7842], ["O", 0.0552, 0.6529, 0.9003], ["Hf", 0.2949, 0.6246, 0.8752], ["O", 0.6681, 0.1962, 0.85], ["O", 0.9372, 0.7, 0.7894], ["O", 0.2015, 0.9459, 0.7309], ["Hf", 0.1683, 0.6827, 0.9367], ["O", 0.0855, 0.8096, 0.8393], ["O", 0.2788, 0.3314, 0.8424], ["O", 0.8576, 0.1933, 0.9587], ["O", 0.4139, 0.1969, 0.7342], ["O", 0.6972, 0.8218, 0.9018], ["Hf", 0.098, 0.2417, 0.8183], ["O", 0.0148, 0.65, 0.7232], ["Hf", 0.9401, 0.7018, 0.8754], ["Mg", 0.2998, 0.2261, 0.8759], ["Hf", 0.2103, 0.1103, 0.7541], ["O", 0.0347, 0.515, 0.9589], ["O", 0.1835, 0.2174, 0.9124], ["O", 0.839, 0.7129, 0.6773], ["O", 0.3358, 0.7794, 0.9044], ["O", 0.4306, 0.888, 0.7292], ["Hf", 0.6596, 0.6723, 0.7077], ["O", 0.5506, 0.003, 0.9589], ["O", 0.6047, 0.3744, 0.7857], ["O", 0.1647, 0.8454, 0.9559], ["O", 0.7489, 0.6043, 0.9008], ["Mg", 0.6269, 0.0429, 0.8194], ["O", 0.4621, 0.3958, 0.9001], ["Hf", 0.4877, 0.0911, 0.8765], ["O", 0.5423, 0.8752, 0.7936], ["Mg", 0.8238, 0.9441, 0.7564], ["O", 0.7922, 0.6379, 0.9581], ["O", 0.9524, 0.4787, 0.7819], ["O", 0.3707, 0.1731, 0.676], ["O", 0.9559, 0.4632, 0.6744], ["Hf", 0.2922, 0.96, 0.8166], ["O", 0.6531, 0.825, 0.6771], ["O", 0.5996, 0.1389, 0.7172], ["Hf", 0.952, 0.8686, 0.8125], ["Hf", 0.0159, 0.1689, 0.7044], ["Hf", 0.5915, 0.2158, 0.7625], ["O", 0.592, 0.0177, 0.9035], ["O", 0.2535, 0.5908, 0.7407], ["Hf", 0.6269, 0.9589, 0.7066], ["O", 0.4951, 0.4685, 0.9581], ["O", 0.9076, 0.1003, 0.9029], ["O", 0.268, 0.6372, 0.6755], ["O", 0.9586, 0.1229, 0.7837], ["O", 0.0023, 0.3509, 0.722], ["O", 0.4707, 0.6878, 0.854], ["O", 0.6836, 0.4916, 0.7221], ["O", 0.4638, 0.5, 0.7271], ["O", 0.7031, 0.9399, 0.841], ["Hf", 0.3859, 0.7688, 0.766], ["O", 0.7255, 0.1767, 0.7857], ["Hf", 0.0516, 0.6213, 0.8131], ["O", 0.1717, 0.3434, 0.9599], ["O", 0.1638, 0.5827, 0.8425], ["Hf", 0.6911, 0.1797, 0.9343], ["Hf", 0.3057, 0.4487, 0.7567], ["O", 0.1795, 0.8675, 0.6769], ["Hf", 0.8437, 0.9628, 0.8697], ["O", 0.4486, 0.6217, 0.911], ["Hf", 0.9209, 0.281, 0.7667], ["Hf", 0.8523, 0.3401, 0.8623], ["Hf", 0.461, 0.3564, 0.8172], ["Hf", 0.3339, 0.4269, 0.9285], ["O", 0.1296, 0.3076, 0.6741], ["O", 0.7745, 0.8225, 0.7923], ["O", 0.6707, 0.3251, 0.9601], ["Hf", 0.0106, 0.8486, 0.7054], ["O", 0.3051, 0.0592, 0.8965], ["O", 0.9666, 0.2812, 0.8413], ["O", 0.4322, 0.6151, 0.7843], ["O", 0.8711, 0.3176, 0.9065], ["O", 0.8185, 0.0945, 0.7304], ["O", 0.4883, 0.9678, 0.6735], ["Hf", 0.0166, 0.2727, 0.9255], ["Hf", 0.8526, 0.5696, 0.7522], ["O", 0.0142, 0.0479, 0.8412], ["O", 0.6681, 0.8237, 0.959], ["Hf", 0.6293, 0.4404, 0.9288], ["O", 0.4065, 0.1797, 0.8429], ["O", 0.7909, 0.3562, 0.7418], ["Hf", 0.1215, 0.5567, 0.7049], ["O", 0.8291, 0.7798, 0.8506], ["O", 0.6579, 0.3351, 0.6747], ["O", 0.3509, 0.7019, 0.9587], ["O", 0.5348, 0.5153, 0.673], ["O", 0.9832, 0.8761, 0.9033], ["Hf", 0.5029, 0.3592, 0.7012], ["O", 0.3109, 0.1501, 0.9595], ["Hf", 0.5907, 0.7412, 0.8155], ["O", 0.575, 0.5466, 0.8325], ["O", 0.0129, 0.0073, 0.7338], ["O", 0.8126, 0.1477, 0.676], ["Hf", 0.8207, 0.8059, 0.9345]]}, "definitions": "The barrier for holes is the channel's valence edge less the insulator's, and that for electrons is the insulator's conduction edge less the channel's. By our own rule, the glass's valence edge passes over one filled level for every 20 anions, which in oxides usually puts it 0.2 to 0.7 eV under the highest, and with nitrogen can put it further. Its conduction edge passes over up to as many empty levels that are spread over fewer than ten atoms.", "run_times": ["r²SCAN and HSE06 on the channel's crystal (4 atoms): 11 s on 16 vCPUs (Intel Xeon).", "melt, quench and vibrations of the glass with PET-MAD, 6 runs (104 atoms): 1,799 to 2,653 s each on 4 vCPUs (AMD EPYC).", "r²SCAN relaxation of the glass in the DFT code, 6 runs (104 atoms): 200 to 712 s each on 16 vCPUs (AMD EPYC).", "levels of the glass in the DFT code, once with HSE06 and twice with dielectric-dependent PBE0, 6 runs (104 atoms): 451 to 629 s each on 16 vCPUs (AMD EPYC).", "melt and quench of the insulator on the channel with PET-MAD, 10 runs (284 atoms): 1,389 to 2,737 s each on 16 vCPUs (AMD EPYC).", "r²SCAN relaxation of the stack in the DFT code, 10 runs (374 atoms): 408 to 1,107 s each on 16 vCPUs (AMD EPYC, Intel Xeon)."]}